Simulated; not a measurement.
{"material": "P6/mmm ThIr₅(10-10) on Fm-3m Al(111)", "family": "joints between two conductors", "design": {"substrate": "Al", "film": "ThIr5", "fit": 1}, "method": "One abrupt interface between two stoichiometric slabs in vacuum, at 0 K, with the film strained to the substrate. Indices are on the axes of each space group's standard setting. Each crystal was relaxed beforehand in r²SCAN+rVV10 in VASP. The learned potential PET-MAD ranked its faces and endings, and with D3 chose the arrangement, and but for magnetic metals and some other magnets set the film's thinning and inner displacements and each slab's far face, which DFT holds as they are. r²SCAN+rVV10 in our DFT code (PAW, 480 eV, dipole correction) relaxed up to 6 Å on each side of the interface, and the same atoms of each slab alone, for up to three pairs of endings. The values are those of the pair with the highest work of separation less the cost of its two cuts, which is the potential's less what the bare slabs gain in DFT.", "check_against_measurements": {"summary": "The works were compared with published values for 30 pairs. The 6 pairs of solid elements, whose values rest on estimated surface energies, were 0.27 J/m² off (root mean square), but the 24 of a metal on a carbide, nitride or boride, mostly measured as liquid drops and then raised by 28% (the median by which the solid metals' calculated surface energies exceed their liquids' measured surface tensions), were 1.3 J/m² too high on average, and their differences hardly beat predicting none (1.15 against 1.26 J/m²). The work functions of 41 faces, nearly all of elements, were 0.31 eV off, and 0.11 eV too low on average. Works between other compounds, and the distance, are unchecked. About a fifth of the library was added after this comparison: most of its magnets, ordered alloys and semimetals, every crystal of over 24 atoms, and those with Pr, Nd or a noble gas.", "properties": {"work of separation": {"bar": "missed, with an error in a change of 1.18 J/m², against a bar of 0.45 and 1.44 for predicting no change", "least_change_taken_as_resolved": "1.45 J/m²"}, "contact potential": {"bar": "missed, with an error in a change of 0.41 eV, against a bar of 0.30 and 0.82 for predicting no change", "least_change_taken_as_resolved": "0.45 eV"}}}, "warnings": ["Nothing tests how far the two crystals would react in time, or whether this interface could be grown. Other faces, endings or oxygen contents can give very different values."], "caution": "Some of these results are doubtful; see the notes after them.", "substrate": {"formula": "Al", "space_group": "Fm-3m", "lattice_lengths_A": [3.978, 3.978, 3.978], "face": "(111)", "cells_in_the_ending": 1, "outer_planes_before_relaxing": "Al, Al at 2.3 Å", "bare_work_function_eV": 4.13}, "film": {"formula": "ThIr5", "space_group": "P6/mmm", "lattice_lengths_A": [5.281, 5.281, 4.333], "face": "(10-10)", "cells_in_the_ending": 1, "outer_planes_before_relaxing": "Ir, Ir₂ at 0.8 Å, Ir at 1.5 Å", "on_the_relaxed_bare_face": "each element's outermost atom lies at a depth of 0.0 Å for Ir and 2.8 Å for Th", "note": "The lattice lengths are the unstrained crystal's, and the bare levels the strained film's.", "bare_work_function_eV": 5.59}, "fit": "4 cells of ThIr₅(10-10) on 13 of Al(111), with [1-21-6] along [3-41], in 89.1 Å² and 150 atoms; the film is strained by +1.4% and −4.0% in the plane and +1.7% along its normal", "values": {"work_of_separation_J_per_m2": 4.04, "shortest_distance_across_A": 2.36, "contact_potential_eV": 1.46}, "standard_errors": {}, "definitions": {"work_of_separation_J_per_m2": "The energy to part the interface into two relaxed slabs, with the film still strained.", "shortest_distance_across_A": "The shortest distance between an atom of the substrate and one of the film.", "contact_potential_eV": "The film's work function less the substrate's, on the bare faces that join."}, "search": ["the learned potential PET-MAD, with D3's dispersion, relaxed 64 placings of 2 pairs of endings, and has a work of separation of 4.63 J/m² for this one", "ThIr₅ ends, before relaxing and in one cell of its face, in Ir, Ir₂ at 0.8 Å, Ir at 1.5 Å"], "other_endings": ["in the same DFT with ThIr₅ ending in ThIr, Ir at 1.5 Å, Ir₂ at 2.3 Å, which ranks 0.61 J/m² behind: contact potential −0.61 eV and work of separation 3.41 J/m², with a bare work function of 3.52 eV for ThIr₅ and Ir–Al nearest across (its joined cell's furthest atom, of Al, moved 1.56 Å; less sure, for a rearranged joined cell and a slab that may have changed form)"], "bonding": "shortest distance across 2.36 Å (Ir–Al, the film's atom first); contacts within 1.17 times their covalent radii and 0.7 Å of both atoms' shortest: Ir–Al 49.4 per nm² at 2.36–3.03 Å", "structure": {"cell_A": [[-2.813, 9.743, 0.0], [-7.032, -7.308, 0.0], [0.0, 0.0, 40.32]], "symbols": "Al Al Al Al Al Al Al Al Al Al Al Al Al Al Al Al Al Al Al Al Al Al Al Al Al Al Al Al Al Al Al Al Al Al Al Al Al Al Al Al Al Al Al Al Al Al Al Al Al Al Al Al Al Al Al Al Al Al Al Al Al Al Al Al Al Al Al Al Al Al Al Al Al Al Al Al Al Al Th Ir Ir Ir Ir Ir Th Ir Ir Ir Ir Ir Th Ir Ir Ir Ir Ir Th Ir Ir Ir Ir Ir Th Ir Ir Ir Ir Ir Th Ir Ir Ir Ir Ir Th Ir Ir Ir Ir Ir Th Ir Ir Ir Ir Ir Th Ir Ir Ir Ir Ir Th Ir Ir Ir Ir Ir Th Ir Ir Ir Ir Ir Th Ir Ir Ir Ir Ir", "substrate_atoms": 78, "positions_from_the_learned_potential_A": [[-4.22, -4.07, 7.28], [-5.62, -3.25, 9.6], [-5.63, -4.87, 11.9], [-4.22, -4.06, 14.19], [-5.63, -3.14, 16.72], [-5.81, -4.62, 19.03], [-5.63, -1.63, 7.28], [-7.03, -0.82, 9.6], [-7.03, -2.44, 11.9], [-5.63, -1.62, 14.19], [-7.22, -0.84, 16.4], [-6.52, -1.84, 20.09], [-7.03, 0.8, 7.28], [-8.44, 1.62, 9.6], [-8.44, -0.0, 11.9], [-7.03, 0.81, 14.19], [-8.5, 1.54, 16.92], [-8.23, 0.76, 19.61], [-2.81, -1.63, 7.28], [-4.22, -0.82, 9.6], [-4.22, -2.44, 11.9], [-2.81, -1.62, 14.19], [-4.09, -0.86, 16.31], [-3.78, -2.37, 19.67], [-4.22, 0.8, 7.28], [-5.62, 1.62, 9.6], [-5.63, -0.0, 11.9], [-4.22, 0.81, 14.19], [-5.67, 1.69, 16.45], [-5.6, -0.3, 18.24], [-5.63, 3.24, 7.28], [-7.03, 4.06, 9.6], [-7.03, 2.44, 11.9], [-5.63, 3.25, 14.19], [-7.02, 4.05, 16.61], [-5.82, 2.15, 19.14], [-1.41, 0.8, 7.28], [-2.81, 1.62, 9.6], [-2.81, -0.0, 11.9], [-1.41, 0.81, 14.19], [-2.9, 1.69, 16.43], [-2.78, 0.07, 18.67], [-2.81, 3.24, 7.28], [-4.22, 4.06, 9.6], [-4.22, 2.44, 11.9], [-2.81, 3.25, 14.19], [-4.32, 4.0, 17.24], [-3.11, 2.12, 20.27], [-4.22, 5.67, 7.28], [-5.62, 6.49, 9.6], [-5.63, 4.87, 11.9], [-4.22, 5.68, 14.19], [-5.66, 6.43, 16.62], [-5.61, 4.74, 19.99], [-8.44, 3.24, 7.28], [-7.03, -5.69, 9.6], [-2.81, 9.74, 11.9], [-8.44, 3.25, 14.19], [-6.91, -5.7, 16.5], [-0.13, 0.33, 19.58], [-7.03, -4.07, 7.28], [-1.4, 4.06, 9.6], [-1.41, 2.44, 11.9], [-7.03, -4.06, 14.19], [-1.47, 4.08, 16.36], [-1.41, 2.54, 18.41], [-8.44, -1.63, 7.28], [-2.81, 6.49, 9.6], [-2.81, 4.87, 11.9], [-8.44, -1.62, 14.19], [-2.91, 6.39, 16.5], [-2.75, 5.15, 19.29], [-2.81, 8.11, 7.28], [-1.4, -0.82, 9.6], [-4.22, 7.31, 11.9], [-2.81, 8.12, 14.19], [-1.37, -0.71, 16.39], [-3.87, 7.68, 18.58], [-7.98, -3.4, 32.96], [-4.88, -3.38, 33.04], [-2.69, 2.06, 31.63], [-7.14, -5.72, 31.09], [-5.37, -3.89, 30.52], [-7.97, -3.42, 30.03], [-6.21, -1.58, 28.46], [-6.51, -5.06, 28.5], [-7.97, -3.42, 26.95], [-5.41, -3.92, 26.41], [-7.17, -5.75, 25.97], [-6.23, -1.57, 25.37], [-7.97, -3.31, 23.85], [-4.84, -3.34, 23.94], [-2.62, 2.06, 22.6], [-7.13, -5.73, 21.79], [-5.38, -3.83, 21.33], [-1.07, 3.65, 20.49], [-4.46, 0.25, 32.96], [-1.37, 0.27, 33.04], [-6.21, -1.59, 31.63], [-3.62, -2.07, 31.09], [-1.86, -0.23, 30.52], [-4.46, 0.23, 30.03], [-2.7, 2.08, 28.46], [-2.99, -1.41, 28.5], [-4.45, 0.23, 26.95], [-1.89, -0.27, 26.41], [-3.65, -2.09, 25.97], [-2.66, 2.05, 25.37], [-4.47, 0.32, 23.9], [-1.09, 0.32, 23.82], [-6.15, -1.5, 22.48], [-3.6, -2.01, 22.1], [-2.02, -0.18, 21.22], [-4.66, 0.03, 20.38], [-7.63, 3.3, 32.96], [-4.53, 3.32, 33.04], [-9.37, 1.45, 31.63], [-6.79, 0.98, 31.09], [-5.02, 2.81, 30.52], [-7.62, 3.27, 30.03], [-5.86, 5.12, 28.46], [-6.16, 1.63, 28.5], [-7.62, 3.28, 26.95], [-5.06, 2.78, 26.41], [-6.82, 0.95, 25.97], [-5.89, 5.08, 25.41], [-7.7, 3.19, 23.74], [-4.45, 3.45, 23.93], [-9.47, 1.38, 21.97], [-6.87, 0.93, 21.74], [-5.12, 2.69, 21.51], [-7.64, 3.26, 20.46], [-4.11, 6.95, 32.96], [-8.05, -0.34, 33.04], [-5.85, 5.1, 31.63], [-3.27, 4.63, 31.09], [-8.54, -0.84, 30.52], [-4.1, 6.93, 30.03], [-9.38, 1.47, 28.46], [-2.64, 5.29, 28.5], [-4.1, 6.93, 26.95], [-8.57, -0.88, 26.41], [-3.3, 4.61, 25.97], [-9.34, 1.48, 25.51], [-3.99, 6.97, 23.9], [-8.0, -0.09, 23.82], [-5.82, 5.16, 22.44], [-3.29, 4.53, 21.87], [-8.57, -1.04, 21.28], [-4.26, 6.76, 20.72]], "relaxed_positions_A": [[-4.22, -4.07, 7.28], [-5.62, -3.25, 9.6], [-5.63, -4.87, 11.9], [-4.22, -4.06, 14.19], [-5.66, -3.18, 16.72], [-5.78, -4.56, 19.11], [-5.63, -1.63, 7.28], [-7.03, -0.82, 9.6], [-7.03, -2.44, 11.9], [-5.63, -1.62, 14.19], [-7.19, -0.83, 16.42], [-6.52, -1.9, 20.11], [-7.03, 0.8, 7.28], [-8.44, 1.62, 9.6], [-8.44, 0.0, 11.9], [-7.03, 0.81, 14.19], [-8.51, 1.54, 16.89], [-8.22, 0.75, 19.65], [-2.81, -1.63, 7.28], [-4.22, -0.82, 9.6], [-4.22, -2.44, 11.9], [-2.81, -1.62, 14.19], [-4.14, -0.86, 16.36], [-3.76, -2.39, 19.7], [-4.22, 0.8, 7.28], [-5.62, 1.62, 9.6], [-5.63, 0.0, 11.9], [-4.22, 0.81, 14.19], [-5.68, 1.67, 16.51], [-5.62, -0.29, 18.33], [-5.63, 3.24, 7.28], [-7.03, 4.06, 9.6], [-7.03, 2.44, 11.9], [-5.63, 3.25, 14.19], [-7.03, 4.05, 16.63], [-5.81, 2.14, 19.22], [-1.41, 0.8, 7.28], [-2.81, 1.62, 9.6], [-2.81, 0.0, 11.9], [-1.41, 0.81, 14.19], [-2.9, 1.69, 16.46], [-2.8, 0.09, 18.69], [-2.81, 3.24, 7.28], [-4.22, 4.06, 9.6], [-4.22, 2.44, 11.9], [-2.81, 3.25, 14.19], [-4.31, 3.96, 17.39], [-3.2, 2.18, 20.24], [-4.22, 5.67, 7.28], [-5.62, 6.49, 9.6], [-5.63, 4.87, 11.9], [-4.22, 5.68, 14.19], [-5.67, 6.44, 16.73], [-5.63, 4.74, 20.07], [-8.44, 3.24, 7.28], [-7.03, -5.69, 9.6], [-2.81, 9.74, 11.9], [-8.44, 3.25, 14.19], [-6.95, -5.72, 16.59], [-0.07, 0.4, 19.46], [-7.03, -4.07, 7.28], [-1.4, 4.06, 9.6], [-1.41, 2.44, 11.9], [-7.03, -4.06, 14.19], [-1.45, 4.09, 16.38], [-1.43, 2.63, 18.46], [-8.44, -1.63, 7.28], [-2.81, 6.49, 9.6], [-2.81, 4.87, 11.9], [-8.44, -1.62, 14.19], [-2.91, 6.4, 16.57], [-2.7, 5.18, 19.35], [-2.81, 8.11, 7.28], [-1.4, -0.82, 9.6], [-4.22, 7.31, 11.9], [-2.81, 8.12, 14.19], [-1.41, -0.76, 16.43], [-3.86, 7.72, 18.7], [-7.95, -3.44, 33.05], [-4.85, -3.43, 33.13], [-2.66, 2.02, 31.72], [-7.11, -5.76, 31.18], [-5.34, -3.93, 30.61], [-7.94, -3.47, 30.12], [-6.18, -1.62, 28.55], [-6.48, -5.11, 28.59], [-7.94, -3.46, 27.04], [-5.37, -3.96, 26.5], [-7.14, -5.79, 26.06], [-6.2, -1.6, 25.47], [-7.89, -3.41, 23.92], [-4.76, -3.27, 24.01], [-2.57, 2.02, 22.55], [-7.08, -5.79, 21.77], [-5.31, -3.83, 21.42], [-1.05, 3.61, 20.59], [-4.43, 0.21, 33.05], [-1.33, 0.23, 33.13], [-6.17, -1.64, 31.72], [-3.59, -2.11, 31.18], [-1.82, -0.27, 30.61], [-4.42, 0.19, 30.12], [-2.66, 2.04, 28.55], [-2.96, -1.45, 28.59], [-4.42, 0.19, 27.04], [-1.86, -0.31, 26.5], [-3.62, -2.13, 26.06], [-2.61, 2.03, 25.45], [-4.41, 0.28, 24.01], [-1.07, 0.34, 23.87], [-6.08, -1.47, 22.49], [-3.51, -1.99, 22.12], [-1.92, -0.23, 21.09], [-4.64, -0.0, 20.46], [-7.6, 3.26, 33.05], [-4.5, 3.27, 33.13], [-9.34, 1.41, 31.72], [-6.75, 0.94, 31.18], [-4.99, 2.77, 30.61], [-7.59, 3.23, 30.12], [-5.83, 5.08, 28.55], [-6.13, 1.59, 28.59], [-7.59, 3.24, 27.04], [-5.02, 2.74, 26.5], [-6.78, 0.91, 26.06], [-5.88, 5.03, 25.44], [-7.69, 3.2, 23.81], [-4.33, 3.46, 24.01], [-9.44, 1.34, 22.03], [-6.85, 0.93, 21.76], [-5.13, 2.73, 21.62], [-7.64, 3.25, 20.5], [-4.08, 6.91, 33.05], [-8.01, -0.38, 33.13], [-5.82, 5.06, 31.72], [-3.24, 4.59, 31.18], [-8.5, -0.88, 30.61], [-4.07, 6.89, 30.12], [-9.34, 1.43, 28.55], [-2.61, 5.25, 28.59], [-4.07, 6.89, 27.04], [-8.54, -0.92, 26.5], [-3.27, 4.56, 26.06], [-9.3, 1.46, 25.58], [-3.93, 6.93, 24.01], [-7.88, -0.09, 23.88], [-5.74, 5.2, 22.56], [-3.24, 4.51, 21.92], [-8.52, -1.04, 21.34], [-4.23, 6.73, 20.82]], "largest_force_eV_per_A": 0.025}, "notes_on_the_results": {"warnings": ["The joined cell has rearranged, moving an atom of Al in Al by 1.8 Å, and another search could end elsewhere."]}, "run_times": ["structure search with the learned potential PET-MAD and D3 (150 atoms): 456 s on 16 vCPUs (AMD EPYC).", "r²SCAN+rVV10 relaxation of a slab in our DFT code, 7 runs (72 to 150 atoms): 25 to 1,302 s each on 16 vCPUs (AMD EPYC, Intel Xeon).", "r²SCAN+rVV10 single point of a slab in our DFT code, 5 runs (72 to 150 atoms): 19 to 334 s each on 16 vCPUs (AMD EPYC)."]}